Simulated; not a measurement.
{"formula": "Tl2Cu2GeTe4", "space_group": "Fmm2", "property": "band gap", "method": {"name": "HSE06, without phonons or spin–orbit coupling, but for the values that name the coupling", "program": "dft", "known_error": "In our tests on 80 compounds of Cu or Ag, HSE06 missed the measured gap by 0.35 eV on average, and was usually too narrow."}, "notes": ["HSE06's band edges were sought on its k-mesh, at points where the ground state's bands lie at or near their edges, and where its own levels pointed to a narrower gap. So a place that symmetry doesn't fix is usually taken from those bands, and is only rough.", "The change that spin–orbit coupling makes to the gap is from HSE06 made self-consistent with it.", "Coordinates of k are in the reciprocal axes of the conventional cell.", "The remaining notes are on the crystal's structure and ground state.", "r²SCAN+rVV10 puts Cu's and Ag's filled d levels too high, so such a compound's gap is typically 0.6 to 1.1 eV too narrow, and can close."], "caution": "Some of these results are doubtful; see the notes after them.", "structure": {"cell": {"a": 11.61, "b": 12.037, "c": 7.017}, "sites": [["Tl", "8b", 0.25, 0.25, 0], ["Cu", "8d", 0.1137, 0, 0.0851], ["Ge", "4a", 0, 0, 0.5024], ["Te", "8c", 0, 0.1654, 0.2553], ["Te", "8d", 0.1762, 0, 0.7357]], "relaxed_in": "r²SCAN+rVV10", "starting_structure": "a calculated one, made by putting other elements into a structure from the Materials Project or the Crystallography Open Database and relaxing it with the learned potential PET-OMat"}, "values": {"band_gap_eV": 0.6, "gap_type": "indirect", "valence_top_at": "near k = (1, 0.5, 0)", "conduction_bottom_at": "near k = (0, 1, 0.23)", "least_direct_gap_eV": 0.7, "least_direct_gap_at": "near k = (0, 0, 0.83)", "band_gap_with_spin_orbit_eV": 0.54, "least_direct_gap_with_spin_orbit_eV": 0.57}, "ground_state": {"method": "r²SCAN+rVV10", "program": "dft", "energy_above_hull_meV_per_atom": 21, "band_gap_eV": 0.0, "band_gap_with_spin_orbit_eV": 0.0, "magnetic_order": "none"}, "notes_on_the_results": {"notes": ["The structure was relaxed as a metal's, since r²SCAN+rVV10 leaves it no gap.", "In so narrow a gap the coupling may have inverted the bands, which this calculation doesn't check."]}, "run_times": {"this_property": ["HSE06 single point with band energies, 6 runs (9 atoms): from 33 s (45 k-points, bands at 7 k-points) to 72 s (4×4×4 k-mesh, bands at 9 k-points) on 16 vCPUs (Intel Xeon), summing to 4.5 min.", "HSE06 single point, 2 runs (9 atoms): 29 s (4×4×4 k-mesh) and 30 s (45 k-points) on 16 vCPUs (Intel Xeon).", "HSE06+SOC single point with band energies, 4 runs (9 atoms, 45 k-points): from 3.4 min (bands at 4 k-points) to 5.7 min (bands at 10 k-points) on 32 vCPUs (Intel Xeon), summing to 20 min.", "Together these used 12 vCPU-hours."]}}